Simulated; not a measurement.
{"formula": "Lu2Si2O7", "space_group": "P4_32_12", "property": "phonon spectrum", "method": {"name": "harmonic phonons by finite displacements in r²SCAN", "program": "The DFT code for the forces and phonopy 4.13 for the interpolation, with our own scripts for the force constants and sums", "known_error": "In our tests of r²SCAN on insulators without moments, the highest optical frequency at Γ, without any longitudinal shift, was typically 1.3% from the measured one (91 crystals) and the entropy at 298 K 1.2% (62), with nine in ten within about 6 and 4%, but one soft polar mode was 30% too low."}, "notes": ["The force constants are from frozen waves at 6 distinct wavevectors, on a superlattice that is at least 13 Å across.", "The LO–TO splitting is from Born charges and ε∞ found by perturbation theory with r²SCAN.", "The optical frequencies at Γ are without the shift of the longitudinal modes.", "The sums over the modes are given whether or not the crystal survives to each temperature, and leave out anharmonicity and thermal expansion.", "An instability between the calculated wavevectors could be missed, as could a weak one to a uniform strain.", "The Debye temperature is that of a Debye spectrum with the same mean frequency, and can lie far from the usual one, which rests on the sound waves.", "The dispersion's lines are in the reciprocal axes of the conventional cell, and run from Γ up to the wave that doubles the primitive cell. A point with * is interpolated, which is least sure for the lowest branches, and can make a real mode imaginary. At ζ = 0 the longitudinal modes have their shift for that direction. Only the lowest and the highest modes are listed, and … stands for the rest.", "The remaining notes are on the crystal's structure and ground state.", "A real form can lie above another if it is made at high pressure or temperature. DFT can also misrank two forms, as r²SCAN puts rutile above anatase, and hcp Co above bcc.", "The gap in r²SCAN is typically 20 to 30% too narrow, by our tests."], "caution": "The crystal's structure or ground state is in some doubt; see the notes after the results.", "values": {"has_imaginary_modes": false, "highest_frequency_cm-1": 1084, "optical_frequencies_at_gamma_cm-1": [64, 66, 75, 76, 88, 88, 100, 101, 110, 110, 113, 113, 124, 126, 126, 133, 134, 140, 151, 151, 165, 187, 190, 190, 190, 192, 193, 193, 193, 203, 203, 204, 215, 215, 234, 234, 234, 239, 243, 243, 244, 260, 266, 270, 271, 271, 283, 286, 286, 295, 300, 300, 302, 302, 313, 322, 322, 331, 331, 346, 357, 367, 370, 372, 372, 407, 407, 407, 414, 422, 434, 438, 446, 446, 461, 482, 482, 488, 488, 489, 489, 510, 514, 514, 518, 529, 532, 535, 535, 546, 546, 549, 554, 558, 567, 586, 586, 689, 689, 703, 720, 819, 825, 828, 828, 832, 852, 857, 857, 876, 892, 892, 897, 929, 932, 932, 936, 975, 975, 984, 991, 995, 998, 1010, 1010, 1020, 1026, 1056, 1056], "highest_longitudinal_frequency_at_gamma_cm-1": 1084, "frequencies_at_zone_boundary_cm-1": {"Z": [39, 39, 40, 40, 85, 85, 87, 87, 93, 93, 100, 100, 104, 104, 117, 117, 121, 121, 135, 135, 144, 144, 155, 155, 191, 191, 191, 191, 195, 195, 198, 198, 203, 203, 213, 213, 234, 234, 234, 234, 244, 244, 244, 244, 261, 261, 272, 272, 278, 278, 284, 284, 300, 300, 301, 301, 307, 307, 320, 320, 339, 339, 343, 343, 369, 369, 373, 373, 412, 412, 412, 412, 426, 426, 451, 451, 465, 465, 469, 469, 490, 490, 494, 494, 517, 517, 517, 517, 535, 535, 538, 538, 546, 546, 551, 551, 573, 573, 594, 594, 693, 693, 707, 707, 823, 823, 826, 826, 851, 851, 863, 863, 881, 881, 901, 901, 932, 932, 934, 934, 977, 977, 983, 983, 1004, 1004, 1009, 1009, 1035, 1035, 1076, 1076], "X": [67, 67, 71, 71, 87, 87, 92, 92, 108, 108, 113, 113, 118, 118, 130, 130, 138, 138, 144, 144, 151, 151, 158, 158, 179, 179, 185, 185, 192, 192, 194, 194, 198, 198, 209, 209, 214, 214, 239, 239, 245, 245, 256, 256, 262, 262, 270, 270, 280, 280, 292, 292, 298, 298, 309, 309, 314, 314, 316, 316, 337, 337, 356, 356, 373, 373, 376, 376, 408, 408, 427, 427, 434, 434, 444, 444, 457, 457, 469, 469, 480, 480, 488, 488, 500, 500, 512, 512, 526, 526, 531, 531, 540, 540, 550, 550, 573, 573, 600, 600, 689, 689, 717, 717, 829, 829, 840, 840, 844, 844, 874, 874, 885, 885, 906, 906, 932, 932, 938, 938, 973, 973, 987, 987, 993, 993, 1024, 1024, 1032, 1032, 1071, 1071], "R": [70, 70, 84, 84, 91, 91, 92, 92, 100, 100, 105, 105, 117, 117, 129, 129, 138, 138, 148, 148, 150, 150, 156, 156, 178, 178, 184, 184, 188, 188, 199, 199, 200, 200, 209, 209, 213, 213, 239, 239, 244, 244, 254, 254, 265, 265, 269, 269, 276, 276, 292, 292, 299, 299, 310, 310, 314, 314, 317, 317, 343, 343, 350, 350, 373, 373, 377, 377, 414, 414, 415, 415, 440, 440, 441, 441, 454, 454, 475, 475, 479, 479, 487, 487, 510, 510, 515, 515, 521, 521, 529, 529, 542, 542, 545, 545, 585, 585, 586, 586, 700, 700, 707, 707, 829, 829, 836, 836, 847, 847, 872, 872, 896, 896, 896, 896, 935, 935, 937, 937, 978, 978, 978, 978, 999, 999, 1019, 1019, 1029, 1029, 1076, 1076], "M": [79, 79, 83, 83, 106, 106, 107, 107, 114, 114, 114, 114, 124, 124, 143, 143, 151, 151, 156, 156, 165, 165, 165, 165, 176, 176, 182, 182, 185, 185, 188, 188, 193, 193, 205, 205, 220, 220, 230, 230, 249, 249, 255, 255, 271, 271, 271, 271, 274, 274, 298, 298, 300, 300, 304, 304, 309, 309, 316, 316, 341, 341, 361, 361, 380, 380, 382, 382, 403, 403, 434, 434, 442, 442, 450, 450, 456, 456, 466, 466, 472, 472, 481, 481, 488, 488, 508, 508, 514, 514, 530, 530, 543, 543, 549, 549, 574, 574, 604, 604, 690, 690, 718, 718, 837, 837, 839, 839, 848, 848, 877, 877, 880, 880, 900, 900, 935, 935, 938, 938, 975, 975, 998, 998, 1008, 1008, 1024, 1024, 1025, 1025, 1056, 1056], "A": [91, 91, 91, 91, 98, 98, 98, 98, 117, 117, 117, 117, 126, 126, 126, 126, 156, 156, 156, 156, 162, 162, 162, 162, 181, 181, 181, 181, 189, 189, 189, 189, 199, 199, 199, 199, 223, 223, 223, 223, 253, 253, 253, 253, 269, 269, 269, 269, 282, 282, 282, 282, 304, 304, 304, 304, 318, 318, 318, 318, 349, 349, 349, 349, 381, 381, 381, 381, 415, 415, 415, 415, 442, 442, 442, 442, 469, 469, 469, 469, 475, 475, 475, 475, 500, 500, 500, 500, 525, 525, 525, 525, 543, 543, 543, 543, 587, 587, 587, 587, 705, 705, 705, 705, 839, 839, 839, 839, 855, 855, 855, 855, 896, 896, 896, 896, 936, 936, 936, 936, 981, 981, 981, 981, 1018, 1018, 1018, 1018, 1044, 1044, 1044, 1044]}, "dispersion_cm-1": {"(ζ, 0, 0)": {"ζ = 0": [0, 0, 0, 64, 66, 75, 76, 88, 88, 100, 101, 110, 110, 113, 113, 124, 126, 126, 133, "…", 1020, 1026, 1055, 1056, 1081], "ζ = 1/4*": [36, 42, 75, 75, 80, 84, 84, 95, 98, 102, 107, 108, 111, 114, 117, "…", 1024, 1025, 1048, 1061, 1078], "ζ = 1/2": [67, 67, 71, 71, 87, 87, 92, 92, 108, 108, 113, 113, 118, 118, 130, 130, 138, 138, 144, 144, 151, 151, 158, 158, 179, 179, 185, 185, 193, 193, "…", 987, 987, 993, 993, 1024, 1024, 1032, 1032, 1071, 1071]}, "(ζ, ζ, 0)": {"ζ = 0": [0, 0, 0, 64, 66, 75, 76, 88, 88, 100, 101, 110, 110, 113, 113, 124, 126, 126, 133, "…", 1020, 1026, 1055, 1056, 1081], "ζ = 1/4*": [49, 65, 82, 83, 90, 93, 100, 101, 107, 107, 109, 109, 112, 114, 124, "…", 1024, 1027, 1045, 1058, 1071], "ζ = 1/2": [79, 79, 83, 83, 106, 106, 107, 107, 114, 114, 114, 114, 124, 124, 143, 143, 151, 151, 156, 156, 165, 165, 165, 165, 176, 176, 182, 182, 185, 185, 188, 188, "…", 998, 998, 1008, 1008, 1024, 1024, 1025, 1025, 1056, 1056]}, "(0, 0, ζ)": {"ζ = 0": [0, 0, 0, 64, 66, 75, 76, 88, 88, 100, 101, 110, 110, 113, 113, 124, 126, 126, 133, 138, 140, "…", 1006, 1010, 1010, 1026, 1056, 1056, 1084], "ζ = 1/4*": [20, 21, 49, 55, 56, 82, 82, 87, 89, 100, 101, 103, 108, 115, 118, "…", 1010, 1029, 1045, 1067, 1082], "ζ = 1/2": [39, 39, 40, 40, 85, 85, 87, 87, 93, 93, 100, 100, 104, 104, 117, 117, 121, 121, 135, 135, 144, 144, 155, 155, 191, 191, 191, 191, 195, 195, "…", 983, 983, 1004, 1004, 1009, 1009, 1035, 1035, 1076, 1076]}}, "density_of_states": {"bin_width_cm-1": 100, "percent_of_modes": [6, 19, 15, 11, 13, 11, 2, 2, 8, 8, 5]}, "mean_frequency_cm-1": 451, "mean_frequency_by_element_cm-1": {"Lu": 140, "Si": 587, "O": 500}, "debye_temperature_of_the_mean_frequency_K": 864, "widest_gap_cm-1": 99, "branch_groups": [{"branches": 24, "range_cm-1": [0, 167], "kinetic_energy_percent": {"Lu": 82, "O": 13}}, {"branches": 44, "range_cm-1": [176, 383], "kinetic_energy_percent": {"O": 77, "Si": 14}}, {"branches": 32, "range_cm-1": [403, 604], "kinetic_energy_percent": {"O": 78, "Si": 21}}, {"branches": 4, "range_cm-1": [687, 720], "kinetic_energy_percent": {"O": 53, "Si": 47}}, {"branches": 12, "range_cm-1": [819, 912], "kinetic_energy_percent": {"O": 72, "Si": 28}}, {"branches": 4, "range_cm-1": [929, 940], "kinetic_energy_percent": {"O": 75, "Si": 24}}, {"branches": 12, "range_cm-1": [971, 1084], "kinetic_energy_percent": {"O": 68, "Si": 32}}], "zero_point_energy_meV_per_atom": 83.8, "vibrational_free_energy_meV_per_atom": {"50 K": 84, "100 K": 82, "200 K": 75, "298 K": 60, "600 K": -16, "1000 K": -170}, "vibrational_entropy_J_per_K_mol_atoms": {"50 K": 1.0, "100 K": 4.1, "200 K": 10.9, "298 K": 17.0, "600 K": 30.8, "1000 K": 42.5}, "isochoric_heat_capacity_J_per_K_mol_atoms": {"50 K": 2.5, "100 K": 6.8, "200 K": 13.2, "298 K": 17.0, "600 K": 22.0, "1000 K": 23.8}, "isochoric_specific_heat_at_298_K_J_per_g_K": 0.361, "mean_on_site_force_constant_N_per_m": {"Lu": 263, "Si": 712, "O": 308}, "rms_displacement_along_one_axis_at_298_K_Å": {"Lu": 0.061, "Si": 0.059, "O": 0.078}, "rms_displacement_along_one_axis_at_0_K_Å": {"Lu": 0.029, "Si": 0.039, "O": 0.054}, "rms_displacement_by_axis_at_298_K_Å": {"Lu": {"c": 0.061, "perpendicular to c": 0.06}, "Si": {"c": 0.061, "perpendicular to c": 0.058}, "O": {"c": 0.078, "perpendicular to c": 0.078}}}, "structure": {"cell": {"a": 6.556, "c": 11.953}, "sites": [["Lu", "8b", 0.1247, 0.3523, 0.3841], ["Si", "8b", 0.0987, 0.1528, 0.8721], ["O", "4a", 0.185, 0.185, 0], ["O", "8b", 0.0286, 0.0684, 0.6248], ["O", "8b", 0.0535, 0.6649, 0.3238], ["O", "8b", 0.1385, 0.3058, 0.2017]], "relaxed_in": "r²SCAN", "starting_structure": "a measured one from the Crystallography Open Database"}, "ground_state": {"method": "r²SCAN", "program": "dft", "energy_above_hull_meV_per_atom": 9, "magnetic_order": "none"}, "notes_on_the_results": {"notes": ["The zone's boundary is listed only where a wave doubles the cell. The softest mode there has 72% of its kinetic energy on Lu and 19% on O, and moves the atoms mostly perpendicular to c.", "The remaining notes are on the crystal's structure and ground state.", "The crystal lies 9 meV per atom above another structure of this formula, a measured one (COD 8100597) in space group C2/m."]}, "run_times": {"this_property": ["r²SCAN single point (44 atoms, 32 k-points): 52 s on 4 vCPUs (AMD EPYC).", "r²SCAN single point, 151 runs: from 20 s (44 atoms, 32 k-points) to 83 s (88 atoms, 16 k-points) on 16 vCPUs, summing to 2.0 h.", "r²SCAN DFPT permittivity and Born charges with their ground state (44 atoms, 16 k-points, further k-points of its own for the field's response): 25 s on 16 vCPUs (AMD EPYC).", "phonopy, phonon spectrum and thermal properties from given force constants (44 atoms): 7 s on 4 vCPUs (AMD EPYC).", "phonopy, phonon density of states from given force constants (44 atoms): 4 s on 4 vCPUs (AMD EPYC).", "phonopy, phonon dispersion from given force constants (44 atoms): 2 s on 4 vCPUs (AMD EPYC).", "Together these used 32 vCPU-hours."]}}